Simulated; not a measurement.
{"step": "CH* → C* + H*", "face": "ScSi(010)", "about": "Part of a network of reactions for the thermal atomic layer deposition of ScSi on itself. The slab was cut from the crystal at rev-vdW-DF2's lattice (a = 3.975, b = 9.870, c = 3.658 Å), and is 7.6 Å thick, with its lowest 50% of atoms held and Sc and Si outermost. In rev-vdW-DF2 it had the lowest surface energy of 26 endings of 9 low-index faces that aren't polar, each in its smallest cell, at chemical potentials midway between those of the film's equilibria with its two neighbouring solids. In rev-vdW-DF2's tests of this slab with Cl, CO and an adatom, a finer k-mesh than the energies' moved an energy of adsorption by up to 0.01 eV (0.6%), a wider cell (where the site was the same) by 0.007 eV (0.3%), and more held layers by 0.02 eV (1.1%), where the percentages are of those energies' mean size. Its low work function can bring the program's warning of density in the vacuum, but 7.5 Å more vacuum moved the energies of HN(CH₃)₂, CH₃ and Br by at most 0.001 eV (0.1% of their binding).", "method": "Plane-wave PAW DFT in our DFT code. rev-vdW-DF2 made the structures and vibrations, from starts that learned potentials proposed, and r²SCAN+rVV10, optB88-vdW and RPBE are single points on those structures. optB88-vdW is close kin to rev-vdW-DF2, so their agreement shows little, and RPBE has no dispersion, so it binds large fragments too weakly. A star marks what is adsorbed. Each fragment is alone in its cell on a clean face, where a film that grows is crowded and rough. Energies are electronic, with no zero-point energy unless they say so. The slab is Sc32Si32, with its lowest 32 atoms held, in a cell of 1.16 nm² by 22.5 Å, with a dipole correction. Its k-mesh is 2×2 shifted for structures and 3×3 for energies, which are extrapolated from a Gaussian smearing of 0.2 eV. Each energy had a search for lower electronic states. rev-vdW-DF2's also tested for a magnet, and the other methods have spin only where it found one. Wavenumbers are with the slab held still, so by the reduced mass the stretch of a bond to one of its atoms is too low, by up to about half where that atom is much the lighter. Reactants and products are each at their lowest found, and apart, from runs that aren't among those timed here. Atoms count as bonded within 1.22 times the sum of their covalent radii plus 0.1 Å, and hollows of different stacking aren't told apart.", "search": "The learned potential PET-MAD began 18 scans and 40 guesses with the bonds half made, and refined the lowest, which it also tried at 24 other places. Another learned potential climbed from 32 copies of the lowest tops. DFT tried 2 of the lowest paths, and a lower one may exist. Moves between sites and conformers are taken to be faster than the step. One calculator jumped between all these structures, which is the likely cause of any warning on its trajectory's energy.", "known_errors": ["Against 15 barriers of small molecules on Ru, Rh, Ir and NiAl, derived from measurements (three are those of functionals that match molecular beams, one of them RPBE), the mean absolute error was 0.41 eV (46% of the mean size) in rev-vdW-DF2, 0.50 (55%) in r²SCAN+rVV10, 0.35 (39%) in optB88-vdW and 0.16 (18%) in RPBE. On average rev-vdW-DF2 put the 7 from the gas 0.56 eV (77%) too low, the 5 splittings on the surface 0.29 eV (31%) too low and the 3 recombinations 0.28 eV (22%) too high. In rev-vdW-DF2, 29 differences between them of over 0.2 eV (0.87 on average) were 58% off, and 86% had the right sign. So rev-vdW-DF2 missed our pass mark (0.2 eV and 25%, with differences under 50% off and 85% right in sign). RPBE met it. Trends between faces are barely tested. No measured case had a halogen, a precursor or a large ligand, or was on Mo or a silicide.", "A random 162 steps were searched again on PET-MAD alone, about three times as hard and from another seed. In rev-vdW-DF2 its top was over 0.1 eV lower (about 14% of a typical barrier) in 24, and that much higher in 11. Only 10 of the lower ones were converged saddles that lead to the products, and those were at most 0.5 eV lower.", "As a test of the program alone, VASP made r²SCAN+rVV10 single points on the same structures for 1099 steps of smaller fragments without spin. Its barriers differed from our DFT code's by a mean 0.004 eV (0.6% of their mean size), and by at most 0.03."], "outcome": "The top is a saddle that was converged on DFT's forces, with a negative curvature along its mode. DFT relaxations from its two sides gave the structures before and after it. Those could stop at 0.05 eV/Å, so either may be a shelf and no true minimum.", "top_above_the_reactants_eV": {"rev-vdW-DF2": 1.23, "r²SCAN+rVV10": 1.33, "optB88-vdW": 1.21, "RPBE": 1.29, "range": "0.12 eV, 9% of their mean size (0.12 eV without RPBE)"}, "reaction_energy_eV": {"rev-vdW-DF2": 0.51, "r²SCAN+rVV10": 0.59, "optB88-vdW": 0.5, "RPBE": 0.7, "range": "0.20 eV, 35% of their mean size (0.09 eV without RPBE)", "signs": "agree"}, "rates": {"about": "By transition-state theory, at kT/h over the highest in free energy of the top and the two sides, with no tunnelling, diffusion or count of equivalent paths. Where two fragments meet, a constant is per site, and is to be multiplied by both coverages. The adsorbate's atoms vibrate harmonically on a rigid slab, with imaginary modes and those under 50 cm⁻¹ raised to that, which understates the entropy of what is loosely bound.", "°C": [200, 300, 400], "forward": {"rev-vdW-DF2_zero_point_change_to_the_top_eV": -0.12, "rev-vdW-DF2_prefactor_over_the_top_at_300_°C_per_s": "5.8e+12", "log10_rate_constant_per_s": {"rev-vdW-DF2": [0.9, 3.0, 4.5], "r²SCAN+rVV10": [-0.1, 2.2, 3.8], "optB88-vdW": [1.2, 3.2, 4.7], "RPBE": [0.3, 2.5, 4.1], "range": [1.3, 1.0, 0.9], "range_without_RPBE": [1.3, 1.0, 0.9]}}, "backward": {"rev-vdW-DF2_zero_point_change_to_the_top_eV": -0.05, "rev-vdW-DF2_prefactor_over_the_top_at_300_°C_per_s": "1.0e+13", "log10_rate_constant_per_s": {"rev-vdW-DF2": [5.8, 7.1, 8.0], "r²SCAN+rVV10": [5.7, 7.0, 7.9], "optB88-vdW": [5.9, 7.2, 8.1], "RPBE": [7.2, 8.3, 9.0], "range": [1.5, 1.3, 1.1], "range_without_RPBE": [0.2, 0.2, 0.2]}}}, "in_rev-vdW-DF2": {"apart": {"CH*": "C to 2 Sc and 1 Si", "C*": "C to 3 Sc and 2 Si", "H*": "H to 2 Sc"}, "along_the_path": {"before": {"eV_against_the_top_on_the_structures_mesh": -1.19, "parting_C1–H2_Å": 1.11, "bonded": "C to 2 Sc and 1 Si"}, "top": {"eV_against_the_top_on_the_structures_mesh": 0.0, "parting_C1–H2_Å": 1.84, "bonded": "C to 2 Sc and 1 Si; H to 2 Sc"}, "after": {"eV_against_the_top_on_the_structures_mesh": -0.31, "parting_C1–H2_Å": 2.94, "bonded": "C to 2 Sc and 1 Si; H to 2 Sc"}}, "at_the_top": {"bonds_to_the_slab_Å": {"C1–Si(s)": [1.83], "C1–Sc(s)": [2.27, 2.27], "H2–Sc(s)": [2.08, 2.08]}, "bader_charge_e": -2.27, "bader_charges_e": {"C1": -1.81, "H2": -0.46}, "work_function_eV": {"clean": 2.93, "with_it": 3.29}, "d_band_centre_of_the_bonded_atoms_when_clean_eV": 1.38, "largest_move_of_a_slab_atom_Å": 0.48, "wavenumbers_cm-1": "817i 332 361 639 860 1020", "structure_Å": "C1 0.00 0.00 0.87; H2 1.32 -1.22 1.29; Si(s) 0.33 -0.30 -0.90; Sc(s) 0.14 2.15 0.15; Sc(s) -2.13 -0.31 0.15; Sc(s) 0.56 -2.76 0.13; Sc(s) 2.79 -0.33 0.13"}}, "run_times": ["a search for a fragment's poses with the learned potential PET-MAD (66 atoms): 143 s on 16 vCPUs (Intel Xeon).", "a search for a step's saddles with the learned potential PET-MAD (66 atoms): 516 s on 16 vCPUs (Intel Xeon).", "rev-vdW-DF2 search for a saddle and its ends in our DFT code, with the learned potential PET-MAD choosing the steps (66 atoms): 550 s on 16 vCPUs (Intel Xeon).", "rev-vdW-DF2 relaxation of a slab in our DFT code (64 atoms): 66 s on 16 vCPUs (Intel Xeon).", "rev-vdW-DF2 single point on a slab in our DFT code, with a search for lower electronic states, 3 runs (64 to 66 atoms): 38 to 219 s each on 16 vCPUs (AMD EPYC, Intel Xeon).", "r²SCAN+rVV10 single point on a slab in our DFT code, with a search for lower electronic states, 2 runs (64 to 66 atoms): 116 to 267 s each on 16 vCPUs (AMD EPYC, Intel Xeon).", "optB88-vdW single point on a slab in our DFT code, with a search for lower electronic states, 2 runs (64 to 66 atoms): 47 to 54 s each on 16 vCPUs (AMD EPYC).", "RPBE single point on a slab in our DFT code, with a search for lower electronic states, 2 runs (64 to 66 atoms): 55 to 60 s each on 16 vCPUs (AMD EPYC, Intel Xeon).", "searches for saddles and their ends with a learned potential, and not DFT (66 atoms): 18 s on one shared H100.", "rev-vdW-DF2 force constants of an adsorbate by finite differences in our DFT code (66 atoms): 157 s on 16 vCPUs (AMD EPYC)."]}